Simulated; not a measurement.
{"formula": "S", "space_group": "R-3", "property": "sound speeds, the Debye temperature, and rough estimates of the thermal conductivity", "method": {"name": "Christoffel's equation for sound, starting from the crystal as relaxed in PBE+D3", "program": "dft", "run_in": "PBE+D3", "by_quantity": ["Debye temperature, longitudinal speed of sound, transverse speed of sound: PBE+D3, from the elastic constants"], "in_general": "The elastic constants, from strained cells in the ground state's own method, give the speeds and the Debye temperature. Cahill's model gives the conductivity of a glass, and Slack's formula a rough one for the crystal, with no scattering calculated and the anharmonicity guessed from Poisson's ratio. In our test on 51 measured crystals, with r²SCAN's elastic constants, Slack's was typically off by a factor of 2.6, either way. The ground state's own program gives the stresses. Our own scripts fit the elastic constants to them, and apply the published formulas.", "caveats": ["Its strongest bonds join up in one direction at most, so the forces between its chains, molecules, ions or lone atoms set most of its speeds. Vibrations, which are left out, would soften those forces. Cahill's model counts every atom, and so can be too high for a crystal of stiff molecules."]}, "notes": ["Its strongest bonds join up in one direction at most, so the forces between its chains, molecules, ions or lone atoms set most of its speeds. Vibrations, which are left out, would soften those forces. Cahill's model counts every atom, and so can be too high for a crystal of stiff molecules."], "values": {"longitudinal_sound_speed_of_a_polycrystal_in_km/s": 3.22, "shear_sound_speed_of_a_polycrystal_in_km/s": 1.96, "Debye_mean_of_the_sound_speeds_in_km/s": 2.1, "highest_sound_speed_in_any_direction_in_km/s": 3.87, "lowest_sound_speed_in_any_direction_in_km/s": 1.58, "acoustic_impedance_of_a_polycrystal_in_MRayl": 7.6, "Debye_temperature_from_the_elastic_constants_in_K": 221, "least_lattice_thermal_conductivity_at_300_K_by_Cahill's_model_in_W/(m_K)": 0.48, "lattice_thermal_conductivity_at_300_K_by_Slack's_formula_in_W/(m_K)": 1.9}, "structure": {"cell": {"a": 10.572, "c": 4.178}, "sites": [["S", "18f", 0.0422, 0.1948, 0.1076]], "relaxed_in": "PBE+D3", "starting_structure": "a measured one from the Crystallography Open Database"}, "notes_on_the_results": {"notes": ["Sound, from the elastic constants by the DFT code's PBE+D3: in a polycrystal 3.22 km/s lengthwise and 1.96 in shear, from a bulk modulus of 12.3 GPa, a shear modulus of 9.1 GPa and a density of 2.37 g/cm³. Its acoustic impedance is 7.6 MRayl.", "The three waves' speeds in km/s are 3.78, 2.46 and 1.69 along a; 2.53, 1.82 and 1.82 along c. Over all directions they range from 1.58 to 3.87.", "Debye temperature: 221 K, from a mean speed of 2.10 km/s, which is over the single crystal's directions and weights the slowest waves most.", "Cahill's model gives 0.48 W/(m K) at 300 K for the conductivity that its lattice would have as a glass, which is roughly the least that it could have.", "Slack's formula gives 1.9 W/(m K) at 300 K, for 6 atoms in the primitive cell and a Grüneisen parameter of 1.30, which is only guessed from Poisson's ratio, 0.20. No scattering of phonons was calculated."]}, "run_times": {"this_calculation": ["PBE+D3 relaxation in a fixed cell for the elastic constants, 5 runs (6 atoms, 160 k-points): from 3 s (1 step) to 13 s (6 steps) on 4 vCPUs (Intel Xeon), summing to 52 s."]}}